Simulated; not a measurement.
{"formula": "ScAuAl2", "space_group": "Cmcm", "property": "plasma frequency and Fermi velocity", "method": {"name": "r²SCAN", "program": "The DFT code and BoltzTraP2 26.3.1", "known_error": "In our tests on 28 metals, its plasma frequencies missed the measured ones by 13% in the median and were mostly too high, most of all in the magnets Fe and FeSn, at 1.7 and 2.6 times the measured."}, "notes": ["BoltzTraP2 interpolated the bands from 261 irreducible k-points. The sums over the Fermi surface are at 300 K, without spin–orbit coupling. The plasma frequency is Drude's, unscreened. All electrons are taken to have one mean free path λ, which isn't calculated. Correlations that make electrons heavier are left out."], "values": {"plasma_frequency_eV": 3.6, "rms_fermi_velocity_1e5_m_per_s": 5.34, "resistivity_times_mean_free_path_1e-16_ohm_m2": 21.8, "lowest_plasma_frequency_eV": 3.35, "highest_plasma_frequency_eV": 3.88, "resistivity_times_mean_free_path_along_best_axis_1e-16_ohm_m2": 18.0, "resistivity_times_mean_free_path_along_worst_axis_1e-16_ohm_m2": 28.0}, "structure": {"cell": {"a": 4.255, "b": 9.955, "c": 6.726}, "sites": [["Sc", "4c", 0, 0.0742, 0.25], ["Au", "4c", 0, 0.7904, 0.25], ["Al", "8f", 0, 0.3709, 0.0502]], "relaxed_in": "r²SCAN", "starting_structure": "a calculated one from the Alexandria database"}, "ground_state": {"method": "r²SCAN", "program": "dft", "energy_above_hull_meV_per_atom": 5, "magnetic_order": "none"}, "notes_on_the_results": {"notes": ["The plasma frequency is 3.88 eV along b, 3.54 along c and 3.35 along a, with a root mean square of 3.60. On their own k-mesh, these sums have 0.31 states per eV and atom at the Fermi level.", "The resistivity times λ is 18.0 × 10⁻¹⁶ Ω m² along b, 21.6 along c and 28.0 along a, with a harmonic mean of 21.8."]}, "run_times": {"this_property": ["r²SCAN single point with band energies (8 atoms, 288 k-points, bands at 108 k-points): 19 s on 4 vCPUs (AMD EPYC).", "r²SCAN single point with band energies, 2 runs (8 atoms, 288 k-points): 9 s (bands at 261 k-points) and 9 s (bands at 320 k-points) on 16 vCPUs (AMD EPYC).", "BoltzTraP2, band interpolation and Boltzmann transport, 2 runs (8 atoms, 5 bands): 6 s (261 irreducible k-points) and 7 s (108 irreducible k-points) on 4 vCPUs (AMD EPYC).", "Together these used 6.9 vCPU-minutes."]}}